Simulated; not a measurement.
{"formula": "AgInI4", "space_group": "I-4", "property": "band gap", "method": {"name": "HSE06, without phonons or spin–orbit coupling, but for the values that name the coupling", "program": "dft", "known_error": "In our tests on 80 compounds of Cu or Ag, HSE06 missed the measured gap by 0.35 eV on average, and was usually too narrow."}, "notes": ["The change that spin–orbit coupling makes to the gap is from HSE06 made self-consistent with it."], "structure": {"cell": {"a": 6.283, "c": 12.161}, "sites": [["Ag", "2a", 0, 0, 0], ["In", "2c", 0, 0.5, 0.25], ["I", "8g", 0.2378, 0.2261, 0.3757]], "relaxed_in": "r²SCAN+rVV10", "starting_structure": "a calculated one, made by putting other elements into a structure from the Materials Project or the Crystallography Open Database and relaxing it with the learned potential PET-OMat"}, "values": {"band_gap_eV": 2.82, "gap_type": "direct", "valence_top_at": "Γ", "conduction_bottom_at": "Γ", "least_direct_gap_eV": 2.82, "band_gap_with_spin_orbit_eV": 2.49, "least_direct_gap_with_spin_orbit_eV": 2.49}, "ground_state": {"method": "r²SCAN+rVV10", "program": "dft", "energy_above_hull_meV_per_atom": 0, "band_gap_eV": 2.21, "band_gap_with_spin_orbit_eV": 1.93, "magnetic_order": "none"}, "run_times": {"this_property": ["HSE06 single point with band energies (6 atoms, 4×4×4 k-mesh, bands at 2 k-points): 18 s on 16 vCPUs (AMD EPYC).", "HSE06 single point (6 atoms, 16 k-points): 8 s on 16 vCPUs (AMD EPYC).", "HSE06+SOC single point (6 atoms, 16 k-points): 37 s on 16 vCPUs (AMD EPYC).", "Together these used 17 vCPU-minutes."]}}